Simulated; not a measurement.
{"formula": "CuSeO3", "space_group": "P2_1/m", "property": "Bader charges", "method": {"name": "r²SCAN+U+rVV10 (U = 3 eV on Cu), with Bader's analysis of the density", "program": "our DFT code", "known_error": "In our tests on over 100 crystals, our DFT code's and VASP's mean charges of an element differed by 0.01 e in the median, and by about 0.3 e at most, in perchlorates, where our DFT code's match a calculation with all the electrons."}, "notes": ["A Bader charge is not an oxidation state: in a salt it's usually smaller, and in an alloy it also counts how the atoms share the space.", "Our own script averages the atoms' charges, and gives any maximum of the density on a bond between two like atoms of a non-metal or metalloid to those atoms.", "The remaining notes are on the crystal's structure and ground state.", "In our tests on ten oxides and oxychlorides of divalent Cu, the gap in r²SCAN with a U missed measured ones by 0.4 eV on average, and was from 1.0 too narrow to 0.4 too wide.", "r²SCAN+U+rVV10 can choose the wrong magnetic order, or give one to a crystal that really has none."], "structure": {"cell": {"a": 3.591, "b": 6.045, "c": 6.432, "beta": 101.04}, "sites": [["Cu", "2a", 0, 0, 0], ["Se", "2e", 0.4099, 0.25, 0.6779], ["O", "2e", 0.3184, 0.25, 0.9431], ["O", "4f", 0.2964, 0.5275, 0.2827]], "relaxed_in": "r²SCAN+U+rVV10 (U = 3 eV on Cu)", "starting_structure": "a calculated one from the Alexandria database"}, "values": {"mean_charges_e": {"Cu": 1.2, "Se": 2.09, "O": -1.1}, "mean_basin_volumes_Å3": {"Cu": 11.3, "Se": 14.7, "O": 14.0}}, "ground_state": {"method": "r²SCAN+U+rVV10", "program": "our DFT code", "energy_above_hull_meV_per_atom": 40, "magnetic_order": "antiferromagnetic"}, "notes_on_the_results": {"notes": ["The remaining notes are on the crystal's structure and ground state.", "The crystal lies 40 meV per atom above another structure of this formula, one from the Materials Project in space group Pbca."]}, "run_times": {"this_property": ["Our DFT code, r²SCAN+U+rVV10 single point with Bader charges (20 atoms, 150 k-points, spin-polarised): 33 s on 16 vCPUs (AMD EPYC)."]}}